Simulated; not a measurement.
{"formula": "Sr3EuN2Cl2", "space_group": "Cm", "property": "electric field gradients and quadrupole couplings", "method": {"name": "r²SCAN", "program": "dft", "known_error": "In our tests on 74 crystals, none a known magnet or with a U, 83 quadrupole couplings lay typically 10% from the measured ones, but small ones can be far off, and in four salts with nearly degenerate d orbitals Fe's Mössbauer splittings were mostly 1.6 to 3 times too large."}, "notes": ["The gradients are for atoms at rest. Vzz is the tensor's principal value of largest size. A coupling is the size of eQVzz/h, for the isotope's tabulated quadrupole moment Q (Stone, IAEA, INDC(NDS)-0833, 2021). A site's number counts its element's sites in the structure's order.", "Spin–orbit coupling is left out, which can move the gradients at and beside Eu. In our tests it moved some heavy elements' by next to nothing, and Bi's in Bi₂Se₃ by over half.", "We haven't compared a gradient at Eu with measurement, so the known error doesn't cover it.", "The gradients are those of the magnetic state, whose order, uneven filling of the orbitals or slight distortion can give a site a gradient or an asymmetry that the structure's symmetry forbids. Where it makes a site's atoms differ, the largest is given. An NQR line leaves out the hyperfine field of that order, which would split it.", "The remaining notes are on the crystal's structure and ground state.", "r²SCAN can make the volume of a compound of divalent Eu 5% too small.", "r²SCAN puts europium's filled 4f states too high, so the real gap may be much wider than r²SCAN's.", "r²SCAN can choose the wrong magnetic order, or give one to a crystal that really has none."], "caution": "The crystal's structure or ground state is in some doubt; see the notes after the results.", "structure": {"cell": {"a": 14.213, "b": 3.854, "c": 6.671, "beta": 98.93}, "sites": [["Sr", "2a", 0, 0, 0], ["Sr", "2a", 0.1963, 0, 0.7345], ["Sr", "2a", 0.5031, 0, 0.5024], ["Eu", "2a", 0.6897, 0, 0.2272], ["N", "2a", 0.1004, 0, 0.362], ["N", "2a", 0.5994, 0, 0.8732], ["Cl", "2a", 0.3477, 0, 0.1203], ["Cl", "2a", 0.8494, 0, 0.6143]], "relaxed_in": "r²SCAN", "starting_structure": "a calculated one, made by putting other elements into a structure from the Materials Project or the Crystallography Open Database and relaxing it with the learned potential PET-OMat"}, "values": {"sites": {"Sr1": {"Vzz_1e21_V_per_m2": 1.48, "asymmetry": 0.54, "isotope": "87Sr", "quadrupole_coupling_size_MHz": 10.9, "highest_NQR_line_MHz": 1.78}, "Sr2": {"Vzz_1e21_V_per_m2": 2.78, "asymmetry": 0.35, "isotope": "87Sr", "quadrupole_coupling_size_MHz": 20.5, "highest_NQR_line_MHz": 3.38}, "Sr3": {"Vzz_1e21_V_per_m2": 2.04, "asymmetry": 0.3, "isotope": "87Sr", "quadrupole_coupling_size_MHz": 15.1, "highest_NQR_line_MHz": 2.49}, "Eu": {"Vzz_1e21_V_per_m2": 8.13, "asymmetry": 0.21, "isotope": "151Eu", "quadrupole_coupling_size_MHz": 177, "highest_NQR_line_MHz": 52.8}, "N1": {"Vzz_1e21_V_per_m2": 0.98, "asymmetry": 0.04, "isotope": "14N", "quadrupole_coupling_size_MHz": 0.485, "highest_NQR_line_MHz": 0.368}, "N2": {"Vzz_1e21_V_per_m2": 1.14, "asymmetry": 0.12, "isotope": "14N", "quadrupole_coupling_size_MHz": 0.562, "highest_NQR_line_MHz": 0.438}, "Cl1": {"Vzz_1e21_V_per_m2": 1.75, "asymmetry": 0.07, "Vzz_axis": "at 45° to its shortest bond (to Sr)", "isotope": "35Cl", "quadrupole_coupling_size_MHz": 3.45, "highest_NQR_line_MHz": 1.73}, "Cl2": {"Vzz_1e21_V_per_m2": 1.94, "asymmetry": 0.01, "Vzz_axis": "at 48° to its shortest bond (to Sr)", "isotope": "35Cl", "quadrupole_coupling_size_MHz": 3.83, "highest_NQR_line_MHz": 1.91}}}, "ground_state": {"method": "r²SCAN", "program": "dft", "energy_above_hull_meV_per_atom": 9, "magnetic_order": "ferromagnetic", "kind_of_order_is_decided_in_this_method": false}, "notes_on_the_results": {"notes": ["By Löwdin's projections, Cl1's p orbital along the axis of Vzz holds 1.78 electrons, and the two across it 1.82 each on average; Cl2's p orbital along the axis of Vzz holds 1.78 electrons, and the two across it 1.82 each on average. These counts move charge from anions to cations, so they compare only between sites with like neighbours, and to about 0.03 electron. In our tests an imbalance of under 0.2 electron followed the gradient poorly.", "The remaining notes are on the crystal's structure and ground state.", "The magnetic order is undecided, since the lowest states are too close to rank with confidence."]}, "run_times": {"this_property": ["r²SCAN single point with electric field gradients, 2 runs (8 atoms, spin-polarised): 2.8 min (2,304 k-points) and 3.0 min (1,152 k-points) on 16 vCPUs (Intel Xeon).", "r²SCAN single point (8 atoms, 540 k-points, spin-polarised): 70 s on 16 vCPUs (Intel Xeon).", "Together these used 1.9 vCPU-hours."]}}